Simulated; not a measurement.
{"formula": "Li2CoGaF8", "space_group": "Cmmm", "property": "Bader charges", "method": {"name": "r²SCAN+U (U = 2.3 eV on Co), with Bader's analysis of the density", "program": "our DFT code", "known_error": "In our tests on over 100 crystals, our DFT code's and VASP's mean charges of an element differed by 0.01 e in the median, and by about 0.3 e at most, in perchlorates, where our DFT code's match a calculation with all the electrons."}, "notes": ["Sites are numbered by element in the order of the structure's list, and are given only where an element's atoms differ by 0.05 e or more.", "A Bader charge is not an oxidation state: in a salt it's usually smaller, and in an alloy it also counts how the atoms share the space.", "Our own script averages the atoms' charges, and gives any maximum of the density on a bond between two like atoms of a non-metal or metalloid to those atoms.", "The remaining notes are on the crystal's structure and ground state.", "In our tests on five chlorides and bromides, the gap in r²SCAN with a U was up to 1.5 eV too narrow. We have tested no fluoride, whose gap may be several eV too narrow.", "r²SCAN+U can choose the wrong magnetic order, or give one to a crystal that really has none."], "values": {"mean_charges_e": {"Li": 0.92, "Co": 1.99, "Ga": 2.2, "F": -0.75}, "charges_of_unlike_sites_e": {"F1": -0.72, "F2": -0.79, "F3": -0.75}, "mean_basin_volumes_Å3": {"Li": 2.9, "Co": 7.5, "Ga": 6.6, "F": 13.2}}, "structure": {"cell": {"a": 6.301, "b": 6.601, "c": 6.027}, "sites": [["Li", "4k", 0, 0, 0.2582], ["Co", "2b", 0.5, 0, 0], ["Ga", "2c", 0.5, 0, 0.5], ["F", "4g", 0.2108, 0, 0], ["F", "4h", 0.2086, 0, 0.5], ["F", "8n", 0, 0.3096, 0.2552]], "relaxed_in": "r²SCAN+U (U = 2.3 eV on Co)", "starting_structure": "a calculated one from the Alexandria database"}, "ground_state": {"method": "r²SCAN+U", "program": "our DFT code", "energy_above_hull_meV_per_atom": 1, "magnetic_order": "antiferromagnetic"}, "run_times": {"this_property": ["Our DFT code, r²SCAN+U single point with Bader charges (24 atoms, 150 k-points, spin-polarised): 39 s on 16 vCPUs (Intel Xeon)."]}}